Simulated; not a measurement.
{"formula": "HfTaCo2", "space_group": "Cmcm", "property": "Bader charges", "method": {"name": "r²SCAN, with Bader's analysis of the density", "program": "our DFT code", "known_error": "In our tests on over 100 crystals, our DFT code's and VASP's mean charges of an element differed by 0.01 e in the median, and by about 0.3 e at most, in perchlorates, where our DFT code's match a calculation with all the electrons."}, "notes": ["A Bader charge is not an oxidation state: in a salt it's usually smaller, and in an alloy it also counts how the atoms share the space.", "Our own script averages the atoms' charges, and gives any maximum of the density on a bond between two like atoms of a non-metal or metalloid to those atoms.", "Electrons between the atoms, as in an electride, count as an atom's unless the density has a maximum there.", "The values leave out spin–orbit coupling.", "The remaining notes are on the crystal's structure and ground state.", "r²SCAN puts the magnetic metals Cr, Fe and Co too low in energy beside many of their compounds, so one that has been made can seem unstable, most of all where that element is among its competing phases.", "r²SCAN can give a metal moments that are too large, or that the real one lacks, and can choose the wrong order."], "caution": "The crystal's structure or ground state is in some doubt; see the notes after the results.", "values": {"mean_charges_e": {"Hf": 1.41, "Ta": 0.73, "Co": -1.07}, "mean_basin_volumes_Å3": {"Hf": 13.4, "Ta": 15.8, "Co": 15.7}}, "structure": {"cell": {"a": 6.244, "b": 8.828, "c": 4.394}, "sites": [["Hf", "4c", 0, 0.1281, 0.25], ["Ta", "4c", 0, 0.6193, 0.25], ["Co", "8g", 0.2473, 0.374, 0.25]], "relaxed_in": "r²SCAN", "starting_structure": "a calculated one from the Alexandria database"}, "ground_state": {"method": "r²SCAN", "program": "our DFT code", "energy_above_hull_meV_per_atom": 30, "magnetic_order": "ferromagnetic"}, "notes_on_the_results": {"notes": ["The remaining notes are on the crystal's structure and ground state.", "The crystal's relaxation moved far from the starting structure.", "The crystal's relaxation began in space group P2_1/m with 8 atoms in the primitive cell, and ended within 0.03 Å of the higher symmetry of space group Cmcm."]}, "run_times": {"this_property": ["Our DFT code, r²SCAN single point with Bader charges (8 atoms, 720 k-points, spin-polarised): 38 s on 16 vCPUs (AMD EPYC)."]}}